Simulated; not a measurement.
{"formula": "Ba5Sr2Zn", "space_group": "Pbam", "property": "relaxed structure and formation energy", "method": {"name": "r²SCAN", "program": "dft", "known_error": "On alloys and other crystals with few anions or none in our tests, it missed measured formation enthalpies by 0.05 eV per atom and volumes by 1.5% on average. Its competing phases and elements may have used any of our builds. Put on one zero, their energies agreed within 0.13 meV per atom in nine of ten, but about one magnetic run in fifty ended in another state."}, "notes": ["A learned potential took the relaxation's first steps, and DFT finished it. No distortion of lower symmetry was looked for, except any that an order of spins or orbitals brings, so the crystal may be unstable against one.", "The hull is built from a list of measured and predicted phases of these elements, in the same method. Most of those were relaxed by a learned potential and then loosely by DFT, which in a few left the potential's cell as it was.", "The states at the Fermi level are averaged over about 0.1 eV.", "A label such as Ba1 counts that element's sites, in the structure's order.", "The formation energy is relative to bcc Ba, fcc Sr (ferromagnetic in r²SCAN, unlike the real metal; the moments lower that metal by about 8 meV per Sr atom) and hcp Zn.", "Our list of phases has no other structure of this formula, so none was compared.", "r²SCAN can give a metal moments that are too large, or that the real one lacks, and can choose the wrong order."], "caution": "Some of these results are doubtful; see the notes after them.", "structure": {"cell": {"a": 10.561, "b": 19.533, "c": 4.292}, "sites": [["Ba", "2a", 0, 0, 0], ["Ba", "4g", 0.0035, 0.2218, 0], ["Ba", "4h", 0.1865, 0.3979, 0.5], ["Sr", "4h", 0.1828, 0.6017, 0.5], ["Zn", "2c", 0, 0.5, 0]], "relaxed_in": "r²SCAN", "before_relaxation": {"source": "a calculated one from the Alexandria database", "space_group": "Pbam", "cell": {"a": 10.449, "b": 19.326, "c": 4.255}, "sites": [["Ba", "2a", 0, 0, 0], ["Ba", "4g", 0.0042, 0.2238, 0], ["Ba", "4h", 0.1896, 0.3954, 0.5], ["Sr", "4h", 0.1848, 0.6029, 0.5], ["Zn", "2c", 0, 0.5, 0]]}}, "values": {"formation_energy_eV_per_atom": -0.026, "energy_above_hull_meV_per_atom": 40, "cohesive_energy_eV_per_atom": 1.93, "band_gap_eV": 0.0, "states_at_fermi_level_per_eV_per_atom": 0.71, "unenhanced_sommerfeld_coefficient_mJ_per_K2_per_mol_of_atoms": 1.68, "density_g_per_cm3": 3.48, "volume_Å3_per_atom": 55.33, "magnetic_order": "ferrimagnetic", "kind_of_order_is_decided_in_this_method": false, "net_moment_μB_per_formula_unit": 0.87, "dimensions_of_bonding": 3, "is_polar": false, "nearest_neighbours_Å": {"Sr–Zn": 3.5, "Ba–Zn": 3.53, "Ba–Ba": 4.29}, "neighbours": {"Ba1": "8 Ba (2 at 4.29, 2 at 4.33 and 4 at 4.42 Å) and 4 Sr at 4.45 Å [cuboctahedron]", "Ba2": "7 Ba at 4.29 to 4.61 Å and 4 Sr (2 at 4.51 and 2 at 4.59 Å)", "Ba3": "2 Zn at 3.53 Å (75° apart), 2 Sr at 3.90 and 3.98 Å and 8 Ba at 4.29 to 4.61 Å [distorted anticuboctahedron]", "Sr": "2 Zn at 3.50 Å (76° apart), 8 Ba at 3.90 to 4.59 Å and 2 Sr at 4.29 Å [distorted anticuboctahedron]", "Zn": "4 Sr at 3.50 Å and 4 Ba at 3.53 Å"}, "lowest_mixture_of_other_formulas": [{"formula": "Ba13Sr2", "space_group": "P-1", "share_of_atoms": 0.419, "formation_energy_eV_per_atom": -0.022, "structure_is_from": "Alexandria"}, {"formula": "Ba2Zn", "space_group": "I4/mmm", "share_of_atoms": 0.375, "formation_energy_eV_per_atom": -0.149, "structure_is_from": "the Materials Project"}, {"formula": "BaSr17", "space_group": "C2/m", "share_of_atoms": 0.205, "formation_energy_eV_per_atom": -0.006, "structure_is_by_analogy": true}], "energy_above_that_mixture_meV_per_atom": 40}, "notes_on_the_results": {"notes": ["The magnetic order is undecided, since a rougher run with opposed spins, which are slight within the atomic spheres, ended near or below parallel spins and wasn't followed up.", "A distortion to a lower symmetry shifts atoms by up to 0.06 Å, which is averaged out in the structure that is given."]}, "run_times": {"relaxation_and_ground_state": ["The learned potential PET-MAD, first guess at the structure, which DFT may not use (16 atoms): 12 s on 4 vCPUs (Intel Xeon).", "r²SCAN single point, 2 runs (16 atoms): 16 s (42 k-points, light settings) and 56 s (12 k-points, spin-polarised) on 4 vCPUs (AMD EPYC).", "r²SCAN single point, 18 runs (spin-polarised): from 30 s (16 atoms, 42 k-points, light settings) to 4.7 min (16 atoms, 108 k-points) on 16 vCPUs, summing to 30 min.", "r²SCAN relaxation, 11 runs (spin-polarised): from 1.9 min (16 atoms, 48 k-points, 5 steps) to 16 min (32 atoms, 28 k-points, 8 steps) on 16 vCPUs, summing to 75 min.", "r²SCAN relaxation, 3 runs (32 atoms, spin-polarised): from 38 min (28 k-points, 3 steps) to 1.7 h (54 k-points, 2 steps) on 32 vCPUs (Intel Xeon), summing to 3.4 h.", "r²SCAN single point (32 atoms, 54 k-points, spin-polarised): 47 min on 32 vCPUs (Intel Xeon).", "r²SCAN single point with band energies (16 atoms, 108 k-points, bands at 74 k-points, spin-polarised): 4.9 min on 16 vCPUs (Intel Xeon).", "Together these used 164 vCPU-hours."]}}